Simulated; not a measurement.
{"formula": "Na5AuO2Se", "space_group": "P4/mmm", "property": "elastic stiffness", "method": {"name": "r²SCAN, from the stresses under strains of about 1% with the atoms relaxed, at 0 K", "program": "dft", "known_error": "In our tests of r²SCAN on semiconductors and insulators without moments, the bulk modulus was typically 6% from the measured one (167 crystals), and the shear modulus 4%, mostly too high (57)."}, "notes": ["The constants are the independent ones, in Voigt's notation, with x along a and y in the plane of a and b.", "The first three moduli are a polycrystal's, as Hill's means of Reuss's and Voigt's bounds, and they give the sound speeds and the Debye temperature. The hydrostatic bulk modulus is a single crystal's, in the limit of zero pressure. The minimum conductivity is Cahill's estimate of what vibrations alone would carry in the same solid fully disordered, at high temperature, and isn't the crystal's.", "An elastically stable crystal can still have unstable vibrations.", "The values leave out spin–orbit coupling.", "The remaining notes are on the crystal's structure and ground state.", "In our tests on compounds of Rh, Ir, Pd, Pt or Au with oxygen or a halogen, the gap in r²SCAN was typically 30 to 50% narrower than HSE06's, which may itself be too wide.", "With spin–orbit coupling a gap in r²SCAN is usually too narrow, so it needn't be nearer the real one than the gap without."], "caution": "Some of these results are doubtful; see the notes after them.", "values": {"bulk_modulus_GPa": 39.2, "shear_modulus_GPa": 17.2, "young_modulus_GPa": 45.1, "poisson_ratio": 0.31, "elastically_stable": true, "elastic_constants_GPa": {"C11": 72.6, "C12": 10.4, "C13": 23.7, "C33": 102, "C44": 9.1, "C66": 17.9}, "density_g_per_cm3": 3.92, "hydrostatic_bulk_modulus_GPa": 38.2, "bulk_modulus_bounds_GPa": [38.2, 40.3], "shear_modulus_bounds_GPa": [14.6, 19.8], "universal_anisotropy_index": 1.8, "bulk_over_shear_modulus": 2.28, "young_moduli_along_x_y_z_GPa": [66.7, 66.7, 88.1], "linear_compressibilities_along_x_y_z_per_TPa": [10.7, 10.7, 4.87], "longitudinal_sound_speed_km_per_s": 3.99, "transverse_sound_speed_km_per_s": 2.1, "mean_sound_speed_km_per_s": 2.34, "debye_temperature_K": 257, "minimum_lattice_thermal_conductivity_W_per_m_K": 0.62}, "structure": {"cell": {"a": 4.587, "c": 8.522}, "sites": [["Na", "1a", 0, 0, 0], ["Na", "4i", 0, 0.5, 0.238], ["Au", "1b", 0, 0, 0.5], ["O", "2g", 0, 0, 0.2653], ["Se", "1c", 0.5, 0.5, 0]], "relaxed_in": "r²SCAN", "starting_structure": "a calculated one, made by putting other elements into a structure from the Materials Project or the Crystallography Open Database and relaxing it with the learned potential PET-OMat"}, "ground_state": {"method": "r²SCAN", "program": "dft", "energy_above_hull_meV_per_atom": 0, "magnetic_order": "none"}, "notes_on_the_results": {"notes": ["The crystal is so anisotropic that its polycrystal's shear modulus, and what follows from that, is only a rough guide."]}, "run_times": {"this_property": ["r²SCAN relaxation in a fixed cell for the elastic constants, 2 runs (9 atoms, 100 k-points, 4 steps): 12 to 28 s each on 16 vCPUs (Intel Xeon).", "r²SCAN relaxation in a fixed cell for the elastic constants, 3 runs (9 atoms, 100 k-points): from 12 s (1 step) to 23 s (4 steps) on 4 vCPUs (Intel Xeon), summing to 57 s.", "Together these used 14 vCPU-minutes."]}}